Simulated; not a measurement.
{"formula": "Ba2Y(CO3)2F3", "space_group": "Pbcn", "property": "point defect", "of": {"defect": "F vacancy", "site": ["F", "4c", 0, 0.1003, 0.25]}, "method": {"name": "DD-RSH-CAM supercell at one k-point, with the atoms held where r²SCAN left them after a search in PBEsol, and corrected for its size", "program": "VASP 6.6.1, with our DFT code for the band gap and the permittivities, and pydefect 0.10.1 for the correction", "known_error": "Seven anion vacancies' levels were 0.2 eV from measured ones on average."}, "notes": ["Charges from +1 to −3 were calculated, in a supercell of 112 atoms whose images lie 11.7 Å apart. There, at one mean-value k-point, away from Γ, VASP relaxed twelve defect structures with PBEsol, and then, with r²SCAN, the best at each charge that the defect held. A relaxation stops, often at its first step in the second functional, once it is predicted to gain under 4 meV more in the first or 8 meV in the second, and that gain is counted. One that runs out of steps may have up to 50 meV left. The size correction (after Kumagai and Oba) uses a static permittivity of 7.8 to 9.8 by axis. Of two sites it is on the one that is lowest at a charge of +1, by 0.59 eV in PBEsol. Its other charges were started only there, and on another site its levels may differ.", "A charge more negative than −1 would be unusual for this defect, and isn't counted.", "Only the nearest neighbours are listed, so longer bonds may be left out.", "The remaining notes are on the crystal's structure and ground state.", "The gap in r²SCAN is typically 20 to 30% too narrow, by our tests."], "caution": "Some of these results are doubtful; see the notes after them.", "structure": {"cell": {"a": 9.467, "b": 6.96, "c": 11.805}, "sites": [["Ba", "8d", 0.1203, 0.2382, 0.0711], ["Y", "4c", 0, 0.7726, 0.25], ["C", "8d", 0.1943, 0.4795, 0.3204], ["O", "8d", 0.0894, 0.4797, 0.8862], ["O", "8d", 0.1876, 0.4562, 0.7176], ["O", "8d", 0.202, 0.1197, 0.8552], ["F", "4c", 0, 0.1003, 0.25], ["F", "8d", 0.0941, 0.1504, 0.578]], "relaxed_in": "r²SCAN", "starting_structure": "a measured one from the Crystallography Open Database"}, "values": {"host_band_gap_eV": 10.13, "stable_charges": [1, 0, -1], "further_charges_may_be_stable": true, "transition_levels": [{"charges": "+1/0", "above_valence_band_eV": 7.28, "below_conduction_band_eV": 2.84}, {"charges": "0/-1", "above_valence_band_eV": 8.28, "below_conduction_band_eV": 1.84}]}, "ground_state": {"method": "r²SCAN", "program": "our DFT code", "energy_above_hull_meV_per_atom": 0, "magnetic_order": "none"}, "notes_on_the_results": {"notes": ["VASP then ran DD-RSH-CAM on five of the defect's structures and on the perfect cell, with the atoms held. Those are the states that were stable in r²SCAN or might become so, and the hybrid hasn't tested any other charge. The valence-band top is the perfect cell's highest level, moved by r²SCAN's step from its k-point to the true top, and the gap of 10.1 eV is DD-RSH-CAM's by our DFT code. DD-RSH-CAM's share of exact exchange falls from 100% at short range to 37% at long range, which is the inverse of the crystal's electronic permittivity, and is half way between at 0.3 Å.", "The study in r²SCAN has these doubts. At a charge of −3, but for the move of the conduction-band bottom to HSE06's, electrons are bound hardly more deeply than in the perfect crystal, if at all, and may lie on the host. So that charge isn't counted. With the Fermi level at the conduction-band bottom, O on F's site and a distant vacancy of O together cost 1.3 eV less, so there this vacancy may turn into such a pair. Whether a charge more negative than −1 is stable isn't known, since that turns on an energy that this method can't give. The hybrid ran only on its structures, so a level beside a charge of −3 isn't settled here either.", "As the Fermi level rises through the gap, the defect's charge seems to go from +1 to 0, then −1, then −2, then −3. (+1/0) lies 7.28 eV above the valence-band top and 2.84 eV below the conduction-band bottom. (0/−1) lies 8.28 eV above the valence-band top and 1.84 eV below the conduction-band bottom. (−1/−2) isn't settled, and came out 8.50 eV above the valence-band top and 1.62 eV below the conduction-band bottom. (−2/−3) isn't settled, and came out 8.73 eV above the valence-band top and 1.40 eV below the conduction-band bottom.", "Counting from the valence-band top, the study from r²SCAN's energies, in HSE06's gap of 7.4 eV, has (+1/0) at 5.29 eV; (0/−1) at 5.91 eV; (−1/−3) at 6.31 eV. That puts (+1/0) 2.07 eV, (0/−1) 1.46 eV and (−1/−3) 1.05 eV below HSE06's conduction-band bottom. Not all of that study's levels are settled.", "At a charge of +1, its nearest Y (at first 2.28 Å away) moves about 0.2 Å outwards, its 2 nearest Ba (at first 2.58 Å away) move about 0.1 Å outwards, and its 2 nearest O (at first 2.75 Å away) move about 0.5 Å inwards. At a charge of 0, with one unpaired electron and 49% of the atoms' spin on one Y, its nearest Y (at first 2.28 Å away) moves about 0.05 Å outwards, its 2 nearest Ba (at first 2.58 Å away) move by under 0.05 Å on average, and its 2 nearest O (at first 2.75 Å away) move about 0.1 Å inwards. At a charge of −1, its nearest Y (at first 2.28 Å away) moves about 0.2 Å outwards, its 2 nearest Ba (at first 2.58 Å away) move about 0.1 Å inwards, and its 2 nearest O (at first 2.75 Å away) move about 0.35 Å inwards. At a charge of −2, with one unpaired electron and 63% of the atoms' spin on one Y, its nearest Y (at first 2.28 Å away) moves about 0.05 Å outwards, its 2 nearest Ba (at first 2.58 Å away) move about 0.25 Å inwards, and its 2 nearest O (at first 2.75 Å away) move about 0.1 Å inwards. At a charge of −3, one O atom nearby moves 1.2 Å towards the site, and then has 1 C at 1.54 Å and 1 Y at 2.24 Å.", "At a charge of −3, DD-RSH-CAM leaves a force of 2.0 eV/Å, net of any in the perfect cell, on an atom, so that state might gain up to some tenths of an eV by relaxing.", "At a charge of −2 or −3 the defect has more electrons than its kind usually holds. The extra electrons may be trapped on the host's atoms beside it, and no run shows whether they would be lower if trapped far away.", "In the study in r²SCAN, the last electron at a charge of −1 is bound hardly more deeply, if at all, than one that traps itself in the perfect crystal, which gains 1.87 eV with its self-interaction avoided. So it may belong or pass to the host, and that charge may not be stable. In our tests on nine oxides of Zn, Cd or main-group metals, DD-RSH-CAM's gap was always wider than the measured one, by 0.7 eV on average. So this gap may be too wide, and levels may lie nearer one edge or both than is given."]}, "run_times": {"this_property": ["Our DFT code, r²SCAN DFPT permittivity and Born charges with their ground state (56 atoms, 12 k-points, further k-points of its own for the field's response): 35 s on 16 vCPUs (AMD EPYC).", "Our DFT code, RPA@r²SCAN dielectric matrix at one q-point with its ground state (56 atoms, 2 k-points, 3,245 empty bands, 100 eV screening cutoff): 5.3 min on 16 vCPUs (AMD EPYC).", "Our DFT code, DD-RSH-CAM single point (56 atoms, 8 k-points): 3.3 min on 32 vCPUs (AMD EPYC).", "Our DFT code, DD-RSH-CAM's screened stand-in single point with band energies (56 atoms, 8 k-points, bands at 5 k-points): 6.5 min on 32 vCPUs (AMD EPYC).", "Our DFT code, r²SCAN single point (56 atoms, 12 k-points): 17 s on 4 vCPUs (AMD EPYC 9R45).", "Our DFT code, HSE06 single point with band energies (56 atoms, 8 k-points, bands at 5 k-points): 6.5 min on 32 vCPUs (AMD EPYC).", "Our DFT code, r²SCAN single point with band energies (56 atoms, 45 k-points, bands at 4 k-points): 25 s on 16 vCPUs (AMD EPYC).", "Our DFT code, r²SCAN DFPT Γ-point phonons, permittivity and Born charges with their ground state (56 atoms, 12 k-points, further k-points of its own for the field's response): 4.3 min on 16 vCPUs (AMD EPYC).", "pydefect, finite-size charge corrections, 17 runs: 2 to 3 s each on 4 vCPUs, summing to 41 s.", "Its runs, timed or not, include those on the perfect crystal, and the semilocal search for the defect's structures."]}}